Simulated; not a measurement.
{"formula": "KNdPdO3", "space_group": "C2/m", "property": "refractive index and optical absorption", "method": {"name": "r²SCAN by independent particles, moved to HSE06's gap, without excitons, local fields, phonons or spin–orbit coupling", "program": "our DFT code"}, "notes": ["The onsets share the error of HSE06's gap. We have no test on such crystals, and in our tests on nine compounds of Pd, Pt or Ir without moments, none an oxide, fluoride or chloride, HSE06 missed the measured gap by 0.3 eV on average, either way.", "Coordinates of k are in the reciprocal axes of the conventional cell.", "The remaining notes are on the crystal's structure and ground state.", "Nd is calculated as trivalent, with its 4f electrons held in the core, so their moment and levels are left out. Its PAW file is pslibrary's, regenerated with an added f projector that was set by agreement with VASP."], "caution": "Some of these results are doubtful; see the notes after them.", "structure": {"cell": {"a": 13.262, "b": 3.95, "c": 7.407, "beta": 105.07}, "sites": [["K", "4i", 0.1428, 0, 0.0648], ["Nd", "4i", 0.1495, 0, 0.5794], ["Pd", "4i", 0.4937, 0, 0.7268], ["O", "4i", 0.0063, 0, 0.3051], ["O", "4i", 0.3322, 0, 0.6346], ["O", "4i", 0.348, 0, 0.2188]], "relaxed_in": "r²SCAN", "starting_structure": "a measured one from the Crystallography Open Database"}, "values": {"refractive_index_at_long_wavelengths": 2.15, "electronic_permittivity": 4.61, "refractive_index_at_589_nm": 2.25, "refractive_index_at_589_nm_by_polarisation": {"at 3° from c": 2.03, "nearly perpendicular to the bc plane": 2.29, "along b": 2.41}, "birefringence_at_long_wavelengths": 0.288, "birefringence_at_589_nm": 0.381, "abbe_number": null, "onset_of_direct_absorption_at_1_per_μm_eV": 2.97, "onset_above_band_gap_eV": 0.62, "onset_of_direct_absorption_at_10_per_μm_eV": 3.48, "direct_absorption_at_589_nm_per_μm": 0, "efficiency_of_an_ideal_solar_cell_0.5_μm_thick_by_direct_absorption_percent": 3.7}, "ground_state": {"method": "r²SCAN", "program": "our DFT code", "energy_above_hull_meV_per_atom": 0, "magnetic_order_without_4f_moments": "none"}, "notes_on_the_results": {"notes": ["Every transition is moved up by 1.40 eV, which makes the least direct gap 2.60 eV, as in HSE06. The band gap in HSE06 is 2.36 eV, and without phonons nothing is absorbed between the two.", "The transition across r²SCAN's least direct gap, at the zone-boundary point k = (1, 0, 0), is forbidden or nearly so: its Kane energy 2|p|²/m is under 0.01 eV. The first transition at that point whose mean Kane energy is 1 eV or more lies 1.18 eV higher.", "Direct absorption that is under 1 per μm, but can still matter in a thick piece, begins at the least direct gap of 2.60 eV.", "Some polarisation reaches 1 per μm at 2.83 eV, and at 3.44 eV all of them do, a spread of 0.61 eV. The first polarisation lies at 16° from a and the last nearly perpendicular to the ab plane, 82° apart. In between, the strongest absorption falls back to 1.2 per μm, at 3.18 eV.", "Up to 10 eV, the mean ε₂, smoothed, has peaks of 3.3 at 3.8 eV, 4.1 at 4.9 eV and 6.8 at 7.0 eV.", "The mean index rises by 0.0926 from 656 to 486 nm, for an Abbe number of 13.5, which doesn't count, since the crystal absorbs at or near those wavelengths.", "Sunlight (AM1.5G) offers 8.1 mA/cm² above the band gap of 2.36 eV, of which a film 500 nm thick on a mirror, with no reflection at its front, absorbs 2.0 by direct transitions. With only the radiative loss of a perfect absorber with that gap, a film's efficiency would be 3.7%. That is as uncertain as the absorption near the edge.", "The shift exceeds the gap that it corrects, so the strength of the absorption near the edge is uncertain. The 4f electrons of Nd are held in the core, so every transition from or to them is missing, and the real crystal can absorb light below these onsets.", "The remaining notes are on the crystal's structure and ground state.", "In our tests on compounds of Rh, Ir, Pd, Pt or Au with oxygen or a halogen, so narrow a gap in r²SCAN was typically 45 to 65% narrower than HSE06's, which may itself be too wide."], "on_the_method": {"known_error": "We have no test with 4f electrons held in the core, and in our tests on 54 other crystals with direct gaps over 1.2 eV, it missed the refractive index measured below the gap by 3% on average."}}, "run_times": {"this_property": ["Our DFT code, HSE06 single point with band energies (12 atoms, 80 k-points, bands at 1 k-point): 81 s on 16 vCPUs (AMD EPYC).", "Our DFT code, r²SCAN single point with independent-particle optics, 2 runs (12 atoms, 200 k-points): 25 s (1 k-point for the optics, 37 empty bands) and 9.2 min (60 empty bands) on 4 vCPUs (AMD EPYC).", "Together these used 60 vCPU-minutes."]}}